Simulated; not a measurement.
{"film": "amorphous In–Ga oxide (In:Ga = 2:1)", "defect": "one added H", "series": "Added H atoms in amorphous In–Ga oxide (In:Ga = 2:1), from site to site", "method": "Plane-wave PAW DFT in our DFT code, at the one k-point (¼, ¼, ¼) and at the film's own fixed lattice. r²SCAN found the structures, with the middle of a smooth cutoff at 330 eV in the searches and then at 540 eV. HSE06, DD-PBE0 and HISS are single points at those structures, at 510 eV. DD-PBE0 has 1/ε∞ = 0.259 of exact exchange, by the film's calculated ε∞, and HISS is a double range-separated hybrid. An even number of electrons was relaxed without spin, and then tested for a lower magnetic state in r²SCAN, but in the hybrids only at saddles with a narrow gap. \"HSE06, relaxed\" is no single point, but has each structure converged again in HSE06. At each charge DFT relaxed starting structures about the site, and for a full shell that stayed there a learned potential proposed more. The lowest form at the site was taken, which needn't be the lowest in the cell. Where hops were searched, it then settled, step by step, into any lower minimum that it reaches with its electrons kept, either over less than 0.2 eV or, if that minimum is no hop away, by a way no higher than its lowest hop. Values are for the settled form unless they say otherwise. H was searched throughout one sphere, of radius 3.5 Å about an O, so its forms lie at different places. At +1 it's a hydroxyl. At −1 it was searched as H⁻ on metal, and separately as a hydroxyl beside two electrons that metals trap within 4.2 Å of the H, and a level takes the lower of those in each method unless it says otherwise. That second search mostly began by drawing two metals together as the O between them made way. It had no learned potential, hops or settling, so how fast its form arises is unknown, and charge 0 wasn't started from it. A hop moves an O or H by over 1.5 Å to another site, or changes what an H is bonded to. It keeps any trapped electrons at every minimum and saddle on its way, and in r²SCAN has a barrier back of at least 0.15 eV. Its barrier is r²SCAN's highest saddle over the start, with no zero-point energy or correction for images. Where it has several, those within 0.1 eV of that one were tested too, and some lower ones, as where its prefactor is large. Its rate adds the waiting time over any of them that lengthens the wait by a quarter or more in some method. An untested one may still be the slowest. A rate is along that one way, and counts no time in any minimum but the start. A hop's end may fall further. A single hop may be undone, so these aren't the activation energies of diffusion. Climbing-image nudged elastic bands (NEBs) ran towards the likeliest neighbouring minima. A saddle was sought at each hump, and any that converged was relaxed down both sides, until saddles, or NEBs with no hump, joined the two ends, or a few rounds had run. The lowest hops found are given, with each sort of end in turn. Rates are from harmonic transition-state theory with quantum modes and no thermal expansion, times Skodje and Truhlar's tunnelling factor for a parabolic barrier. A prefactor is one saddle's rate divided by exp(−barrier/kT), so it includes the zero-point energy, which the barrier leaves out. Every method's rate has r²SCAN's prefactor, in which any other mode within 15 cm⁻¹ of zero counts as 15. The modes are the whole cell's, at the lower cutoff. Structures and charges are r²SCAN's. In, Ga and Zn count as bonded to O within 2.65, 2.35 and 2.5 Å, and to H within 2.45, 2.2 and 2.25. A bond to O is broken or made if it passes that by 0.15 Å on both sides. Coordinates are in Å from the O, the vacant site, the H or the middle of two H.", "film's_making": "The film is modelled by 8 cubic, periodic and stoichiometric cells of 180 atoms, with no surface and no hydrogen of their own. A learned potential cooled each from a melt, at 10 K/ps from 1,900 to 700 K, at no pressure. r²SCAN relaxed the cells to zero pressure, though a cube keeps a shear stress of about 1 GPa, and aged them: it put a vacancy (neutral, and +2) or a proton at each O, or a hydride beside each metal atom, relaxed, undid that and relaxed again, and kept any form that was over 0.04 eV lower with no O–O or metal–metal bond. A wider search can still find lower ones. A sputtered or ALD film isn't made so, and its structure may differ.", "known_errors": "At 34 sites r²SCAN's search was repeated with twice the effort and another seed. Of their 50 lowest barriers, 37 stayed within 0.05 eV. The rest moved by a median of 24%, and three several-fold, mostly as the defect began in another form. At the full cutoff and with opposite finite differences, 12 hops' r²SCAN prefactors moved by 0.08 of a decade (root mean square; 20%), but the harmonic approximation itself wasn't tested. Converged again in cells eight times as large, in r²SCAN at the lower cutoff, 61 barriers moved by 0.10 eV (root mean square; 12% of their mean), and most where the defect rearranges the film widely. Nine more had saddles whose filled level lay over r²SCAN's conduction edge or within 0.3 eV of it, and at least four of those ionised. Even with their electrons kept at the defect, the nine fell by 25% on average (17% in HSE06 at those structures), and two by over 75%. At the same structures, 31 r²SCAN barriers differed in VASP by 0.05 eV (root mean square; 6%). Against the RPA at the same structures, 36 barriers of defects with H were on average 12% lower in r²SCAN, and 7 to 8% in HSE06 and DD-PBE0, while HISS's scattered by 12%. For 24 of bare vacancies, the root mean square difference was 5% in HSE06 and DD-PBE0, 10% in r²SCAN and 14% in HISS. ", "lab_check": "We found no measurement of single hops in a film, or of H⁻'s, so only H⁺'s long-range diffusion was tested. For H⁺ in crystalline In₂O₃, HSE06's diffusivity at 450 °C was 6 times the measured one, within our bar of 30 times, but its activation energy was 44% (0.21 eV) too high, which misses our bar of 25%. In amorphous InGaZnO₄, HSE06's diffusivity (a geometric mean of eight cells) was off from four measured ones by a factor of 12 (from the logarithms' root mean square), within the bar of 30, being about 12 times too low at 100 °C and 19 times too high at 400. Its activation energy was 54% (0.44 eV) over the slope through those four, which misses the bar of 25%, and the other methods' were 46 to 68% over. The search was widened after the first comparison, in which HSE06 had a factor of 14 and 61%. The four are from one study, by way of a later paper's figure, of films rich in H whose ratio we took to be 1:1:1, and don't lie on one line: deuterium's slope up to 200 °C is 0.89 eV, and H's from 300 °C is 1.29. In crystalline ZnO, where we set no bar as measured slopes disagree, HSE06's diffusivity at 300 °C was about 85 times two measured ones, which traps may lower. Models of films' anneals and transistors' drift that were built on like calculations have missed their tests against measurements.", "cell": {"atoms": "In48 Ga24 O108", "side_Å": 13.11, "film's_density_g/cm³": 6.44}, "site": "cell 8, site 176, an O that was chosen at random, apart from its cell's others", "charges": [{"charge": "+1", "start": {"hydrogen_is": "a hydroxyl", "hydrogen": [{"nearest_O_Å": 0.979, "next_O_Å": 1.89, "between_those_O_Å": 2.83, "nearest_O's_metals": "In at 2.19 Å (6 O), In at 2.34 Å (6 O), In at 2.49 Å (6 O)", "Bader_charge_e": 0.58}]}, "search": "16 relaxations at neighbouring places, 33 NEBs and 34 saddles", "hops": [{"hop": "the proton moves to another O", "saddles_on_the_way": 3, "at_the_highest": "H turns on its O", "H_moves_Å": [3.28], "film's_change": {"furthest_move": "O by 0.76 Å", "move_over_0.5_Å": "2 O and 1 In", "bonds_broken": "4 In–O and 2 Ga–O", "bonds_made": "3 In–O and 1 Ga–O"}, "saddle": {"its_unstable_mode_moves_most": "H", "hydrogen": [{"nearest_O_Å": 0.969, "next_O_Å": 2.01, "between_those_O_Å": 2.81, "nearest_O's_metals": "In at 2.19 Å (6 O), In at 2.22 Å (6 O)", "Bader_charge_e": 0.59}], "atoms_within_3.5_Å_of_the_moving_H_xyz": "H 0.00 0.00 0.00; O 0.66 -0.46 0.54; O -0.01 1.36 -1.49; O -2.11 -0.42 -1.12; O -1.42 1.78 1.16; In 1.92 1.65 -0.45; In -2.34 -0.15 1.08; In 1.91 -1.85 -0.65; In -0.62 -0.23 -2.76; O 2.76 -0.04 -1.29; In 1.79 -0.77 2.40; In -1.63 2.48 -0.94; O 0.72 -1.96 -2.44; Ga 0.08 2.39 2.28; O -2.25 -2.18 1.51", "imaginary_wavenumber_cm⁻¹": 213}, "end": {"hydrogen_is": "a hydroxyl", "hydrogen": [{"nearest_O_Å": 0.986, "next_O_Å": 1.79, "between_those_O_Å": 2.78, "nearest_O's_metals": "In at 2.27 Å (6 O), In at 2.31 Å (6 O), In at 2.36 Å (6 O)", "Bader_charge_e": 0.58}]}, "end_over_the_start_eV": {"r²SCAN": 1.02, "HSE06": 1.04, "DD-PBE0": 1.04, "HISS": 1.04, "HSE06, relaxed": 1.05}, "barrier_eV": {"r²SCAN": 1.24, "HSE06": 1.31, "DD-PBE0": 1.31, "HISS": 1.38, "HSE06, relaxed": 1.32}, "barrier's_range_across_methods": {"eV": 0.13, "percent_of_their_mean": 10}, "zero-point_change_eV": -0.08, "rates": {"100 °C": {"prefactor_THz": 370.0, "log10_of_the_rate_per_second": {"r²SCAN": -2.2, "HSE06": -3.1, "DD-PBE0": -3.1, "HISS": -4.0, "HSE06, relaxed": -3.3}, "range_in_decades": 1.8, "H's_rate_over_D's": 1.3}, "250 °C": {"prefactor_THz": 270.0, "log10_of_the_rate_per_second": {"r²SCAN": 2.5, "HSE06": 1.8, "DD-PBE0": 1.8, "HISS": 1.2, "HSE06, relaxed": 1.7}, "range_in_decades": 1.3, "H's_rate_over_D's": 1.2}, "400 °C": {"prefactor_THz": 240.0, "log10_of_the_rate_per_second": {"r²SCAN": 5.1, "HSE06": 4.6, "DD-PBE0": 4.6, "HISS": 4.1, "HSE06, relaxed": 4.5}, "range_in_decades": 1.0, "H's_rate_over_D's": 1.1}}}, {"hop": "the proton moves to another O", "saddles_on_the_way": 2, "H_moves_Å": [3.3], "film's_change": {"furthest_move": "O by 0.35 Å", "bonds_broken": "1 In–O", "bonds_made": "1 In–O"}, "saddle": {"its_unstable_mode_moves_most": "H", "hydrogen": [{"nearest_O_Å": 1.181, "next_O_Å": 1.27, "between_those_O_Å": 2.42, "nearest_O's_metals": "In at 2.19 Å (6 O), In at 2.20 Å (6 O), In at 2.24 Å (7 O)", "Bader_charge_e": 0.59}], "atoms_within_3.5_Å_of_the_moving_H_xyz": "H 0.00 0.00 0.00; O 0.84 0.57 -0.60; O -1.09 -0.27 0.60; In -0.22 2.06 0.64; O 1.43 -1.83 0.51; In -0.68 -2.31 -0.20; In -0.39 0.70 -2.41; In 2.56 0.05 0.74; O -1.00 -1.38 -2.15; O 1.11 1.36 2.12; O -1.43 2.25 -1.10; O -0.09 -1.42 2.91; In -2.22 -1.08 2.26", "imaginary_wavenumber_cm⁻¹": 944}, "end": {"hydrogen_is": "a hydroxyl", "hydrogen": [{"nearest_O_Å": 0.976, "next_O_Å": 1.81, "between_those_O_Å": 2.7, "nearest_O's_metals": "In at 2.20 Å (6 O), In at 2.24 Å (6 O), In at 2.47 Å (6 O), In at 2.59 Å (7 O)", "Bader_charge_e": 0.59}]}, "end_over_the_start_eV": {"r²SCAN": 0.87, "HSE06": 0.93, "DD-PBE0": 0.93, "HISS": 1.04, "HSE06, relaxed": 0.93}, "barrier_eV": {"r²SCAN": 1.29, "HSE06": 1.32, "DD-PBE0": 1.33, "HISS": 1.4, "HSE06, relaxed": 1.31}, "barrier's_range_across_methods": {"eV": 0.11, "percent_of_their_mean": 9}, "zero-point_change_eV": -0.14, "rates": {"100 °C": {"prefactor_THz": 2400.0, "log10_of_the_rate_per_second": {"r²SCAN": -2.0, "HSE06": -2.4, "DD-PBE0": -2.5, "HISS": -3.5, "HSE06, relaxed": -2.3}, "range_in_decades": 1.5, "H's_rate_over_D's": 5.1}, "250 °C": {"prefactor_THz": 620.0, "log10_of_the_rate_per_second": {"r²SCAN": 2.4, "HSE06": 2.1, "DD-PBE0": 2.0, "HISS": 1.3, "HSE06, relaxed": 2.1}, "range_in_decades": 1.1, "H's_rate_over_D's": 3.1}, "400 °C": {"prefactor_THz": 320.0, "log10_of_the_rate_per_second": {"r²SCAN": 4.9, "HSE06": 4.6, "DD-PBE0": 4.6, "HISS": 4.0, "HSE06, relaxed": 4.7}, "range_in_decades": 0.9, "H's_rate_over_D's": 2.4}}}, {"hop": "the proton moves to another O", "saddles_on_the_way": 1, "H_moves_Å": [3.59], "film's_change": {"furthest_move": "O by 1.35 Å", "move_over_0.5_Å": "4 O and 2 In", "bonds_broken": "6 In–O", "bonds_made": "4 In–O"}, "saddle": {"its_unstable_mode_moves_most": "H", "hydrogen": [{"nearest_O_Å": 1.184, "next_O_Å": 1.22, "between_those_O_Å": 2.4, "nearest_O's_metals": "In at 2.03 Å (5 O), In at 2.09 Å (5 O)", "Bader_charge_e": 0.6}], "atoms_within_3.5_Å_of_the_moving_H_xyz": "H 0.00 0.00 0.00; O 0.86 0.79 0.17; O -0.81 -0.89 -0.13; In 0.37 0.66 2.14; In 2.12 -0.65 -0.66; In -1.65 0.02 -1.71; O -1.71 1.94 -0.87; O 1.51 -2.23 0.69; O -1.73 1.05 2.08; In -0.44 -2.93 0.07; O 1.79 0.29 -2.58; Ga -2.40 2.21 0.83", "imaginary_wavenumber_cm⁻¹": 592}, "end": {"hydrogen_is": "a hydroxyl", "hydrogen": [{"nearest_O_Å": 0.998, "next_O_Å": 1.72, "between_those_O_Å": 2.67, "nearest_O's_metals": "In at 2.15 Å (6 O), In at 2.29 Å (6 O), In at 2.49 Å (6 O)", "Bader_charge_e": 0.61}]}, "end_over_the_start_eV": {"r²SCAN": 0.9, "HSE06": 0.76, "DD-PBE0": 0.75, "HISS": 0.66, "HSE06, relaxed": 0.69}, "barrier_eV": {"r²SCAN": 1.29, "HSE06": 1.05, "DD-PBE0": 1.05, "HISS": 0.89, "HSE06, relaxed": 1.01}, "barrier's_range_across_methods": {"eV": 0.4, "percent_of_their_mean": 38}, "zero-point_change_eV": -0.04, "rates": {"100 °C": {"prefactor_THz": 51.0, "log10_of_the_rate_per_second": {"r²SCAN": -3.8, "HSE06": -0.5, "DD-PBE0": -0.5, "HISS": 1.7, "HSE06, relaxed": 0.0}, "range_in_decades": 5.5, "H's_rate_over_D's": 3.9}, "250 °C": {"prefactor_THz": 27.0, "log10_of_the_rate_per_second": {"r²SCAN": 1.0, "HSE06": 3.3, "DD-PBE0": 3.3, "HISS": 4.9, "HSE06, relaxed": 3.7}, "range_in_decades": 3.9, "H's_rate_over_D's": 2.7}, "400 °C": {"prefactor_THz": 18.0, "log10_of_the_rate_per_second": {"r²SCAN": 3.6, "HSE06": 5.4, "DD-PBE0": 5.4, "HISS": 6.6, "HSE06, relaxed": 5.7}, "range_in_decades": 3.0, "H's_rate_over_D's": 2.2}}}]}, {"charge": "−1", "start": {"hydrogen_is": "H on metal", "hydrogen": [{"nearest_O_Å": 2.36, "its_metals": "In at 1.89 Å (5 O), In at 1.97 Å (4 O), In at 2.28 Å (5 O)", "Bader_charge_e": -0.44}]}, "search": "22 relaxations at neighbouring places, 16 NEBs and 16 saddles", "ionising": "It can give electrons to the conduction band, as it becomes a hydroxyl. In r²SCAN the lowest such way found has its top 0.52 eV over the start. That is only an upper bound, and has no rate, since the band lies well over its true edge at this k-point.", "hops": [{"hop": "from H on metal to a hydroxyl", "saddles_on_the_way": 1, "H_moves_Å": [1.72], "film's_change": {"furthest_move": "O by 0.55 Å", "move_over_0.5_Å": "1 O", "bonds_broken": "1 In–O"}, "saddle": {"its_unstable_mode_moves_most": "H", "hydrogen": [{"nearest_O_Å": 1.507, "its_metals": "In at 1.91 Å (4 O), In at 2.04 Å (4 O)", "Bader_charge_e": -0.18}], "atoms_within_3.5_Å_of_the_moving_H_xyz": "H 0.00 0.00 0.00; O 0.16 -0.69 -1.33; In 0.68 -0.37 1.75; In 0.20 2.03 -0.05; Ga -0.91 -2.15 -1.25; O 1.91 1.60 -1.07; O -1.79 2.03 -0.85; O 0.77 1.83 2.07; In -2.93 0.19 -0.02; O -2.29 -1.85 -0.04; O 2.72 -0.49 1.12; O 0.03 -2.39 1.87; In 1.94 -0.31 -2.35; O -2.51 0.62 1.98", "imaginary_wavenumber_cm⁻¹": 995}, "end": {"hydrogen_is": "a hydroxyl", "hydrogen": [{"nearest_O_Å": 0.983, "next_O_Å": 2.57, "between_those_O_Å": 2.91, "nearest_O's_metals": "Ga at 1.89 Å (4 O), In at 2.17 Å (6 O)", "Bader_charge_e": 0.46}], "trapped_electrons": {"of_the_highest_filled_level": "In with 4 O has 12% (and gains 0.46 e), In with 4 O has 8% (and gains 0.29 e)", "closest_of_those_metals": "In–In at 3.03 Å, against 3.32 in the perfect film"}}, "end_over_the_start_eV": {"r²SCAN": -0.3, "HSE06": -0.29, "DD-PBE0": -0.23, "HISS": 0.02, "HSE06, relaxed": -0.35}, "barrier_eV": {"r²SCAN": 0.45, "HSE06": 0.47, "DD-PBE0": 0.49, "HISS": 0.6, "HSE06, relaxed": 0.47}, "barrier's_range_across_methods": {"eV": 0.15, "percent_of_their_mean": 30}, "zero-point_change_eV": -0.07, "rates": {"100 °C": {"prefactor_THz": 67.0, "log10_of_the_rate_per_second": {"HSE06": 7.5, "DD-PBE0": 7.3, "HISS": 5.7, "HSE06, relaxed": 7.5}, "range_in_decades": 1.8, "H's_rate_over_D's": 2.7}, "250 °C": {"prefactor_THz": 33.0, "log10_of_the_rate_per_second": {"HSE06": 9.0, "DD-PBE0": 8.8, "HISS": 7.7, "HSE06, relaxed": 9.0}, "range_in_decades": 1.3, "H's_rate_over_D's": 1.9}, "400 °C": {"prefactor_THz": 24.0, "log10_of_the_rate_per_second": {"HSE06": 9.9, "DD-PBE0": 9.8, "HISS": 8.9, "HSE06, relaxed": 9.9}, "range_in_decades": 1.0, "H's_rate_over_D's": 1.7}}, "notes": ["At the saddle, in r²SCAN, the highest filled level lies over the conduction edge or within 0.3 eV of it, so in a larger cell the band may take its electrons.", "At the end, in r²SCAN, HSE06 and HISS, the highest filled level lies over the conduction edge or within 0.3 eV of it, so in a larger cell the band may take its electrons."]}, {"hop": "H moves among the metals", "saddles_on_the_way": 1, "H_moves_Å": [3.46], "film's_change": {"furthest_move": "O by 0.52 Å", "move_over_0.5_Å": "2 O", "bonds_broken": "2 In–O and 1 Ga–O", "bonds_made": "3 In–O and 1 Ga–O"}, "saddle": {"its_unstable_mode_moves_most": "H", "hydrogen": [{"nearest_O_Å": 2.161, "its_metals": "In at 1.75 Å (4 O), Ga at 2.11 Å (4 O)", "Bader_charge_e": -0.36}], "atoms_within_3.5_Å_of_the_moving_H_xyz": "H 0.00 0.00 0.00; In 0.58 1.33 0.98; Ga -1.58 0.67 -1.22; O 0.98 -1.77 0.75; O -1.77 1.41 0.52; O -0.18 0.21 -2.31; O 2.48 0.77 0.25; In 2.39 -1.19 -0.77; O -2.65 -0.76 -0.73; Ga -0.40 -2.94 0.31; In -2.65 -0.51 1.33; O 1.09 0.73 3.05; O -1.87 -2.54 1.37; In 1.21 -1.44 2.89", "imaginary_wavenumber_cm⁻¹": 140}, "end": {"hydrogen_is": "H on metal", "hydrogen": [{"nearest_O_Å": 2.207, "its_metals": "Ga at 1.77 Å (4 O), In at 1.88 Å (5 O)", "Bader_charge_e": -0.45}]}, "end_over_the_start_eV": {"r²SCAN": 0.46, "HSE06": 0.51, "DD-PBE0": 0.52, "HISS": 0.61, "HSE06, relaxed": 0.49}, "barrier_eV": {"r²SCAN": 0.9, "HSE06": 0.87, "DD-PBE0": 0.88, "HISS": 0.91, "HSE06, relaxed": 0.86}, "barrier's_range_across_methods": {"eV": 0.04, "percent_of_their_mean": 5}, "zero-point_change_eV": -0.01, "rates": {"100 °C": {"prefactor_THz": 1.4, "log10_of_the_rate_per_second": {"r²SCAN": 0.0, "HSE06": 0.4, "DD-PBE0": 0.3, "HISS": -0.1, "HSE06, relaxed": 0.5}, "range_in_decades": 0.6, "H's_rate_over_D's": 1.1}, "250 °C": {"prefactor_THz": 1.4, "log10_of_the_rate_per_second": {"r²SCAN": 3.5, "HSE06": 3.8, "DD-PBE0": 3.7, "HISS": 3.4, "HSE06, relaxed": 3.8}, "range_in_decades": 0.4, "H's_rate_over_D's": 1.1}, "400 °C": {"prefactor_THz": 1.4, "log10_of_the_rate_per_second": {"r²SCAN": 5.4, "HSE06": 5.6, "DD-PBE0": 5.6, "HISS": 5.4, "HSE06, relaxed": 5.7}, "range_in_decades": 0.3, "H's_rate_over_D's": 1.1}}}]}], "note_on_the_runs": "A run of rough relaxations has up to four, with the time of all and the steps of the longest.", "run_times": ["rough r²SCAN relaxations of a search, in our DFT code, 10 runs (181 atoms): 210 to 568 s each on 8 vCPUs (AMD EPYC, Intel Xeon).", "rough r²SCAN bands, with their saddles and descents, in our DFT code, 49 runs (181 atoms): 185 to 1,877 s each on 8 vCPUs (AMD EPYC, Intel Xeon).", "r²SCAN saddle search and single point, in our DFT code, 6 runs (181 atoms): 208 to 331 s each on 8 vCPUs (AMD EPYC).", "single points in HSE06, DD-PBE0, HISS, with the search for lower states, in our DFT code, 10 runs (181 atoms): 37 to 105 s each on one H200.", "HSE06 saddle search and single point, in our DFT code, 5 runs (181 atoms): 28 to 43 s each on one H200.", "r²SCAN relaxation and single point, in our DFT code, 5 runs (181 atoms): 174 to 555 s each on 8 vCPUs (AMD EPYC).", "HSE06 relaxation and single point, in our DFT code, 5 runs (181 atoms): 20 to 27 s each on one H200.", "the whole cell's rough r²SCAN force constants, by finite differences, in our DFT code, 7 runs (181 atoms): 181 to 258 s each on one H200."]}